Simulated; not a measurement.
{"material": "amorphous Al₄₄Ta₄₀Zr₁₆ oxide", "family": "optical oxide films and glasses", "design": {"base": "Al", "second": "Ta", "second_percent": 40, "third": "Zr", "third_percent": 16, "fourth": null, "fourth_percent": 0}, "nominal_atomic_percent": {"Al": 14.77, "O": 66.44, "Ta": 13.42, "Zr": 5.37}, "method": "One cell of this glass, which learned potentials quenched from the melt and DFT then relaxed. One cell's values scatter about the glass's. Springs kept the hot anions from pairing. So fast a quench leaves more disorder than a real glass has, and the composition may really crystallise or unmix. VASP then calculated the cells in r²SCAN+rVV10 at one k-point, without spin. A cell counts as relaxed if no force is over 0.15 eV/Å. A learned potential proposes how the ions follow a strain or a field, and directions in which it slides are pinned. That can leave one cell's modulus a fifth too high. The moduli are Voigt's averages, an upper bound. Neighbours are counted within 1.32 times the cation's usual distance to its three nearest anions, and their means are over the cations. The mean bond length averages each kind of bond's median. The formation energy is from the elements' crystals and molecules, whose runs had their own cutoff and k-meshes, with no correction. The electrons' responses are plain r²SCAN's. The spectrum is of independent electrons on a finer mesh, with the empty bands raised by HSE06's shift. Tauc's line is fitted where α is 30,000 to 200,000 per cm, and no gap is given where it ends well below the cells' lowest transitions. The index is at 633 nm, from ε∞ in a finite field, with that spectrum's dispersion.", "check_against_measurements": {"summary": "Against measurements on dense films and bulk glasses of oxides and oxynitrides, this method's mean error, and its root-mean-square error in a change, were: density 1% low and 5% (45 cases); Young's modulus 18% low and 21% (29 cases); index 1% high and 3% (34 cases); dielectric constant κ 3% low and 37% (76 cases); Tauc gap 13% low and 23% (31 cases, and 1 with no value). Over amorphous materials of all sorts, they were 1% high and 2% for 50 bond lengths, and 1% high and 13% for 53 coordination numbers. No formation energy or thermal conductivity was compared.", "properties": {"density": {"bar": "met", "least_change_taken_as_resolved": "12%"}, "Young's modulus": {"bar": "missed, with an error in a change of 21% (23% among films), against a bar of 11% and 64% for predicting no change", "least_change_taken_as_resolved": "26%"}, "refractive index": {"bar": "missed, with an error in a change of 4.1% among films, against a bar of 3.5% and 19% for predicting no change", "least_change_taken_as_resolved": "7%"}, "dielectric constant κ": {"bar": "missed, with an error in a change of 37% (45% among films), against a bar of 15% and 90% for predicting no change", "least_change_taken_as_resolved": "57%"}, "Tauc gap": {"bar": "missed, with an error in a change of 23%, against a bar of 9% and 39% for predicting no change", "least_change_taken_as_resolved": "26%"}, "mean bond length": {"bar": "missed, with an error in a change of 2.7% among films, against a bar of 2% and 22% for predicting no change", "least_change_taken_as_resolved": "4%"}, "mean coordination number": {"bar": "missed, with an error in a change of 13% (15% among films), against a bar of 10% and 69% for predicting no change", "least_change_taken_as_resolved": "17%"}}}, "atoms_in_the_cell": {"Al": 15, "O": 65, "Ta": 13, "Zr": 5}, "density_g_per_cm3": 5.763, "youngs_modulus_gpa": 116.795, "mean_coordination": 5.303, "mean_bond_length_angstrom": 1.941, "formation_energy_ev_per_atom": -3.187, "static_dielectric_constant": 12.918, "refractive_index": 1.946, "tauc_gap_ev": 4.855, "bulk_modulus_gpa": 83.573, "shear_modulus_gpa": 46.088, "electronic_dielectric_constant": 3.664, "hse06_gap_between_levels_at_gamma_ev": 4.374, "failures": [], "structure_from_the_learned_potential": {"cubic_cell_side_angstrom": 10.751, "positions_angstrom": {"Al": [[0.15, 2.271, 4.219], [2.219, 4.739, 8.338], [4.389, 10.142, 2.633], [10.23, 9.116, 7.734], [5.666, 2.812, 10.075], [0.449, 1.202, 7.064], [6.399, 7.555, 1.79], [7.808, 10.064, 6.039], [9.939, 3.598, 7.19], [7.243, 2.085, 6.275], [4.196, 6.401, 10.729], [10.717, 6.039, 6.441], [0.953, 9.987, 4.835], [2.281, 4.008, 0.505], [2.121, 7.644, 6.599]], "O": [[7.547, 0.961, 4.808], [5.481, 2.11, 6.496], [2.666, 9.811, 2.238], [1.268, 3.948, 9.645], [7.354, 0.916, 2.047], [6.067, 9.653, 9.241], [2.632, 2.289, 0.709], [7.852, 0.664, 7.231], [7.51, 7.317, 3.109], [2.616, 8.612, 8.03], [1.322, 6.384, 5.293], [9.521, 6.25, 3.921], [0.876, 6.194, 2.383], [0.663, 0.247, 0.666], [5.411, 6.165, 1.319], [10.434, 10.448, 8.974], [0.689, 4.638, 7.248], [2.819, 6.152, 7.431], [4.388, 10.563, 4.277], [6.265, 4.164, 9.104], [4.565, 0.511, 1.276], [4.222, 7.518, 5.941], [9.495, 2.595, 3.152], [7.771, 4.367, 2.812], [7.293, 6.716, 8.729], [3.06, 10.313, 10.039], [0.6, 3.849, 1.22], [4.67, 7.493, 9.455], [6.425, 5.388, 6.525], [0.984, 0.785, 4.069], [3.032, 7.047, 3.434], [9.214, 9.222, 1.788], [5.449, 3.577, 0.845], [10.377, 2.207, 8.323], [8.359, 10.319, 10.32], [10.418, 2.387, 5.903], [6.78, 1.469, 10.067], [8.795, 9.24, 4.774], [4.33, 10.457, 7.353], [0.45, 8.684, 3.603], [9.085, 5.288, 6.347], [0.066, 10.307, 6.425], [3.573, 3.84, 7.483], [9.576, 8.19, 9.556], [3.395, 4.484, 4.827], [0.666, 8.304, 0.672], [7.56, 3.418, 5.089], [3.293, 5.034, 10.144], [0.282, 7.646, 7.119], [2.363, 9.126, 5.493], [3.196, 4.525, 2.161], [9.194, 2.429, 10.651], [5.625, 9.102, 2.065], [7.182, 8.202, 0.345], [9.33, 5.215, 0.678], [2.18, 1.412, 7.105], [5.674, 2.806, 3.291], [6.265, 9.273, 5.803], [9.341, 4.781, 8.814], [4.316, 1.978, 9.294], [5.615, 5.519, 4.048], [3.083, 7.468, 0.808], [8.443, 9.012, 7.464], [8.117, 3.079, 7.546], [0.77, 3.951, 3.885]], "Ta": [[5.099, 4.409, 2.455], [4.427, 9.434, 5.739], [3.931, 1.963, 7.506], [10.186, 3.933, 10.344], [7.525, 4.95, 8.055], [2.54, 0.501, 0.805], [9.269, 8.199, 3.386], [2.07, 5.386, 3.837], [7.547, 2.253, 3.389], [1.897, 7.879, 2.134], [10.211, 9.577, 0.107], [4.074, 9.186, 8.939], [7.654, 8.441, 9.258]], "Zr": [[7.569, 5.406, 4.594], [9.924, 4.678, 2.511], [6.549, 10.576, 0.626], [8.665, 1.213, 9.05], [4.38, 5.498, 6.2]]}}, "structure_relaxed_by_dft": {"cubic_cell_side_angstrom": 10.702, "positions_angstrom": {"Al": [[0.173, 2.161, 4.31], [1.983, 4.644, 7.9], [4.457, 9.79, 2.476], [10.173, 9.099, 7.661], [5.334, 3.287, 10.137], [0.326, 1.087, 7.329], [6.59, 7.423, 1.585], [7.798, 10.133, 6.012], [9.76, 3.612, 7.054], [7.16, 2.138, 6.331], [4.287, 6.181, 10.683], [10.493, 6.092, 6.023], [1.026, 9.911, 4.818], [2.384, 3.978, 0.419], [2.022, 7.558, 6.609]], "O": [[7.5, 0.952, 4.853], [5.404, 2.067, 6.466], [2.742, 9.462, 2.057], [1.416, 4.317, 9.548], [7.288, 0.985, 2.048], [5.946, 9.663, 9.357], [2.588, 2.223, 0.531], [7.797, 0.744, 7.273], [7.678, 7.157, 2.953], [2.449, 8.517, 8.087], [1.475, 6.313, 5.232], [9.582, 6.315, 4.335], [0.731, 6.095, 2.455], [0.585, 0.26, 0.683], [5.4, 6.099, 1.403], [10.309, 0.01, 8.739], [0.516, 4.652, 6.921], [2.811, 6.094, 7.385], [4.436, 10.21, 4.118], [6.326, 4.519, 9.352], [4.447, 0.525, 1.427], [4.341, 7.418, 5.955], [9.519, 2.454, 3.172], [7.863, 4.322, 2.915], [7.091, 6.993, 8.181], [3.002, 10.272, 10.061], [0.673, 3.78, 1.131], [4.603, 7.445, 9.517], [6.32, 5.112, 6.543], [1.127, 0.752, 4.004], [3.045, 6.928, 3.266], [9.138, 9.225, 1.796], [5.575, 3.428, 1.161], [10.314, 2.545, 8.442], [8.199, 10.375, 10.284], [10.305, 2.218, 5.994], [6.659, 1.826, 9.985], [8.735, 9.273, 4.712], [4.239, 10.341, 7.369], [0.498, 8.627, 3.568], [8.893, 5.273, 6.432], [0.108, 10.234, 6.349], [3.401, 3.733, 7.248], [9.605, 8.391, 9.367], [3.561, 4.398, 4.565], [0.563, 8.289, 0.646], [7.726, 3.373, 5.159], [3.885, 4.531, 10.239], [0.19, 7.591, 6.927], [2.385, 9.007, 5.52], [3.118, 4.423, 2.103], [9.189, 2.5, 0.013], [5.762, 8.986, 1.696], [7.437, 7.668, 0.068], [9.354, 5.171, 0.719], [2.058, 1.351, 7.329], [5.694, 2.865, 3.569], [6.27, 9.298, 5.887], [9.279, 5.021, 8.884], [4.323, 2.077, 9.242], [5.665, 5.601, 4.108], [2.77, 6.846, 0.595], [8.427, 9.069, 7.361], [7.988, 3.157, 7.655], [0.772, 3.851, 3.95]], "Ta": [[5.009, 4.386, 2.647], [4.445, 9.292, 5.716], [3.862, 1.861, 7.501], [10.223, 3.958, 10.218], [7.52, 5.145, 8.126], [2.465, 0.476, 0.9], [9.287, 8.183, 3.414], [2.08, 5.283, 3.759], [7.544, 2.241, 3.438], [1.842, 7.669, 1.954], [10.038, 9.607, 0.147], [3.941, 9.099, 8.943], [7.555, 8.537, 9.128]], "Zr": [[7.58, 5.36, 4.683], [9.923, 4.517, 2.476], [6.328, 0.291, 0.493], [8.539, 1.45, 9.07], [4.394, 5.396, 6.125]]}}, "run_times": ["melt and quench on the learned potential PET-MAD-S 1.6 (with VASP's single points, to correct its pressure), 6 runs (98 to 101 atoms): 6,152 to 7,685 s each on 4 vCPUs (AMD EPYC).", "r²SCAN+rVV10 relaxation in VASP, 6 runs (98 to 101 atoms): 234 to 917 s each on 16 vCPUs (AMD EPYC, Intel Xeon).", "r²SCAN response to a field in VASP, 4 runs (98 to 101 atoms): 1,169 to 2,293 s each on 16 vCPUs (AMD EPYC).", "r²SCAN+rVV10 force constants in VASP, 4 runs (98 to 101 atoms): 751 to 1,183 s each on 16 vCPUs (AMD EPYC).", "r²SCAN+rVV10 elastic constants in VASP, 6 runs (98 to 101 atoms): 680 to 1,269 s each on 16 vCPUs (AMD EPYC).", "HSE06 levels in VASP, 4 runs (98 to 101 atoms): 196 to 215 s each on 16 vCPUs (AMD EPYC).", "r²SCAN optical spectrum in VASP, 4 runs (98 to 101 atoms): 619 to 882 s each on 16 vCPUs (AMD EPYC)."]}